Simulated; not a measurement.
{"formula": "LiSm2OsO6", "space_group": "P2_1/c", "property": "lattice thermal conductivity", "of": {"temperature_K": 300}, "method": {"name": "the phonons' Boltzmann equation with three-phonon, four-phonon and isotope scattering but none by spins, and wave-like tunnelling between branches, on forces from r²SCAN", "program": "Our DFT code, phono3py 4.13 and FourPhonon 1.3, with our own scripts for the force constants", "known_error": "In our test of r²SCAN near 300 K on 44 crystals that are bonded in three dimensions, it lay typically 13% above single crystals' measured values and 50% above polycrystals', and one in ten was off by a factor of 2. None of those was a metal or a magnet, or held hydrogen."}, "notes": ["The crystal is taken as perfectly ordered, and any mixing of its elements on one kind of site, as in a solid solution, would usually lower the conductivity, and greatly if their masses differ widely.", "The conductivity is a mean over directions, for the perfect lattice as it is at 0 K, whether or not that survives to this temperature.", "The force constants were fitted to the forces in 36 randomly displaced supercells, with Born charges found by perturbation theory in our DFT code with PBEsol+U, on the crystal as relaxed in that, with a U of 2.5 eV on Os.", "The strongest bonds set the cubic forces' share, which says little of a loosely held atom.", "The carriers' medians are weighted by the heat that each mode carries, and that of the free path needn't be the product of the other two. These medians follow whichever modes still carry the heat, so more scattering can raise them.", "Branches are counted from the lowest at each wavevector.", "The phonons' mesh has 315 wavevectors, and a listed mode's share of the heat is that of all its equivalent wavevectors together. The modes nearest Γ also stand for the longer waves that the mesh misses, so their shares, and those of the lowest frequencies, depend on the mesh.", "Tunnelling between branches is in the conductivity, and is left out of the shares of the heat and of the medians.", "The 4f levels of Sm, which scatter phonons and hold heat in a real crystal, are left out.", "The heat capacity and the diffusivity too are the vibrations' alone.", "Wavevectors q are in the reciprocal axes of the conventional cell.", "Our tests of these vibrations against measurement had no crystal with a partly filled 4f shell in the core.", "The values leave out spin–orbit coupling.", "The remaining notes are on the crystal's structure and ground state.", "Sm is calculated as trivalent, with its 4f electrons held in the core, so their moment and levels are left out. Its PAW file is pslibrary's, regenerated with an added f projector that was set by agreement with VASP.", "Sm's empty 4f level may really lie below the conduction band, and narrow the gap.", "A non-collinear magnetic order, of which none was calculated, may be lower.", "With spin–orbit coupling a gap in r²SCAN is usually too narrow, so it needn't be nearer the real one than the gap without.", "The ground state's values with spin–orbit coupling are our DFT code's without it, plus the changes that VASP finds in r²SCAN, since our DFT code can't add it with our PAW files that hold 4f electrons in the core.", "The magnetic orders were compared without spin–orbit coupling, which is strong on Os, and can change which is lowest.", "r²SCAN can choose the wrong magnetic order, or give one to a crystal that really has none."], "caution": "The crystal's structure or ground state is in some doubt; see the notes after the results.", "values": {"conductivity_W_per_m_K": 3.7, "conductivity_by_axis_W_per_m_K": {"a": 3.6, "b": 3.4, "c": 3.8}, "principal_conductivities_W_per_m_K": [3.4, 3.6, 4.0], "isotopically_pure_conductivity_W_per_m_K": 3.7, "conductivity_in_100_nm_grains_W_per_m_K": 2.6, "conductivity_by_axis_within_one_100_nm_grain_W_per_m_K": {"a": 2.6, "b": 2.4, "c": 2.6}, "frequency_below_which_heat_is_carried_in_100_nm_grains_cm-1": {"50%": 61, "90%": 160}, "percent_of_heat_by_the_lowest_three_branches_in_100_nm_grains": 67, "lattice_thermal_diffusivity_mm2_per_s": 1.3, "isochoric_heat_capacity_MJ_per_m3_K": 2.75, "heat_carriers": {"median_free_path_nm": 37, "median_speed_km_per_s": 2.5, "median_lifetime_ps": 11, "percent_of_heat_capacity_that_carries_half_the_heat": 0.52}, "frequency_below_which_heat_is_carried_cm-1": {"50%": 50, "90%": 128}, "percent_of_heat_by_frequency_cm-1": {"0 to 50": 50, "50 to 100": 35, "100 to 150": 7, "150 to 200": 2, "200 to 250": 0, "250 to 300": 1, "over 300": 5}, "percent_of_heat_by_branch": {"1": 22, "2": 29, "3": 25, "4": 5, "5": 2, "6": 1, "7 to 60": 15}, "modes_that_carry_the_most_heat": [{"branch": 2, "at": "q = (0, 1/7, 0)", "equivalent_wavevectors": 2, "frequency_cm-1": 28, "speed_km_per_s": 3.2, "lifetime_ps": 54, "percent_of_heat": 3.8}, {"branch": 3, "at": "q = (1/9, 0, −1/5)", "equivalent_wavevectors": 2, "frequency_cm-1": 40, "speed_km_per_s": 4.8, "lifetime_ps": 27, "percent_of_heat": 3.6}, {"branch": 2, "at": "q = (0, 0, 1/5)", "equivalent_wavevectors": 2, "frequency_cm-1": 29, "speed_km_per_s": 3.2, "lifetime_ps": 51, "percent_of_heat": 3.2}, {"branch": 3, "at": "q = (1/9, 0, 0)", "equivalent_wavevectors": 2, "frequency_cm-1": 42, "speed_km_per_s": 4.7, "lifetime_ps": 22, "percent_of_heat": 3.0}, {"branch": 3, "at": "q = (1/9, 1/7, −1/5)", "equivalent_wavevectors": 4, "frequency_cm-1": 57, "speed_km_per_s": 4.7, "lifetime_ps": 11, "percent_of_heat": 2.5}, {"branch": 3, "at": "q = (0, 1/7, 1/5)", "equivalent_wavevectors": 4, "frequency_cm-1": 62, "speed_km_per_s": 4.6, "lifetime_ps": 11, "percent_of_heat": 2.4}, {"branch": 3, "at": "q = (0, 1/7, 0)", "equivalent_wavevectors": 2, "frequency_cm-1": 38, "speed_km_per_s": 4.4, "lifetime_ps": 20, "percent_of_heat": 2.4}, {"branch": 1, "at": "q = (0, 0, 1/5)", "equivalent_wavevectors": 2, "frequency_cm-1": 25, "speed_km_per_s": 2.8, "lifetime_ps": 51, "percent_of_heat": 2.4}], "heat_capacity_weighted_anharmonic_linewidth_percent_of_frequency": 3.2, "cubic_forces_at_classical_thermal_displacements_percent_of_harmonic": 16, "four_phonon_percent_of_heat_carrying_phonons_scattering": 8, "tunnelling_percent_of_conductivity": 9}, "structure": {"cell": {"a": 5.367, "b": 5.762, "c": 9.295, "beta": 124.53}, "sites": [["Li", "2a", 0, 0, 0], ["Sm", "4e", 0.2301, 0.0739, 0.7487], ["Os", "2d", 0.5, 0, 0.5], ["O", "4e", 0.1505, 0.1835, 0.4499], ["O", "4e", 0.2669, 0.7097, 0.4442], ["O", "4e", 0.3598, 0.0347, 0.2552]], "relaxed_in": "r²SCAN", "starting_structure": "a calculated one from the Materials Project"}, "ground_state": {"method": "r²SCAN", "program": "our DFT code", "energy_above_hull_meV_per_atom": 0, "magnetic_order_without_4f_moments": "antiferromagnetic"}, "notes_on_the_results": {"notes": ["The direction of the lowest principal value lies along b.", "The forces are those of the antiferromagnetic state that was calculated, at 0 K. Its spins then have less symmetry than the crystal, so the fit averages the force constants over their domains, and misses the harmonic forces by 0.3%. Heat that the spins carry is left out, and so is their scattering of phonons. That scattering would lower the lattice's part, above all where the spins are disordered. In our test at 300 K, MnF₂, MnO and MnTe, and NiO and Fe₂O₃ with a U, came out at 0.7 to 1.4 times their measured conductivities, but Cr₂O₃ at 3.4 times.", "The conductivity would be 8% higher without four-phonon scattering, and unchanged in the relaxation-time approximation.", "Our own correction for the longest sound waves, which phono3py's mesh samples poorly, gives 17% of the conductivity.", "The grains' walls are taken to scatter every phonon. The conductivity in grains includes 0.34 W/(m K) of tunnelling, which was calculated again with the walls' scattering added to the modes' widths. The values by axis within one grain include tunnelling.", "Tunnelling isn't calculated again for the mean values without four-phonon scattering and with one isotope of each element, but is held at 0.34 W/(m K).", "By the fitted force constants, the lowest optical mode at Γ is 73 cm⁻¹, with 56% of its kinetic energy on Sm, 33% on Os and 11% on O; and the lowest mode of the waves that double the cell, at q = (0, 0, 1/2), is 57 cm⁻¹, moving the atoms mostly along a, with 51% of its kinetic energy on Sm, 34% on Os and 14% on O. A mode can be low because its atoms are heavy, so these shares needn't show which atom is held most loosely.", "A separate calculation of its harmonic spectrum, by frozen waves, found no imaginary mode at its own wavevectors.", "The remaining notes are on the crystal's structure and ground state.", "The ground state's band edges weren't searched for again with spin–orbit coupling, so its gap with that may be too wide.", "Without a U, the gap in r²SCAN of a compound with moments on an open d shell can be several times too narrow."]}, "run_times": {"this_property": ["Drawing of randomly displaced supercells: 3 s on 4 vCPUs (Intel Xeon).", "Our DFT code, r²SCAN single point, 40 runs (spin-polarised): from 31 s (120 atoms, 6 k-points) to 5.1 min (200 atoms, 12 k-points) on 16 vCPUs, summing to 54 min.", "Our DFT code, PBEsol+U single point, 2 runs (40 atoms, spin-polarised): 21 s (24 k-points) and 48 s (90 k-points) on 16 vCPUs (AMD EPYC).", "Our DFT code, PBEsol+U relaxation (40 atoms, 24 k-points, spin-polarised, 7 steps): 67 s on 16 vCPUs (AMD EPYC).", "Our DFT code, PBEsol+U single point with band energies, 2 runs (40 atoms, 90 k-points, spin-polarised): 40 s (bands at 7 k-points) and 68 s (bands at 69 k-points) on 16 vCPUs (AMD EPYC).", "Our DFT code, PBEsol+U DFPT permittivity and Born charges with their ground state (40 atoms, 48 k-points, 4×4×4 k-mesh for the field's response in a reduced basis, spin-polarised): 11 min on 32 vCPUs (AMD EPYC).", "phono3py and FourPhonon, phonon Boltzmann transport with three-phonon scattering and randomly sampled four-phonon processes, after a fit of force constants to given forces (20 atoms, 315 three-phonon q-points): 5.8 min on 16 vCPUs (AMD EPYC).", "Together these used 23 vCPU-hours."]}}